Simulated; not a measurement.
{"formula": "MgIrGa2", "space_group": "P2_1/c", "property": "barrier to an atom's migration", "of": {"atom": "Mg", "mechanism": "vacancy", "path": "the easiest"}, "method": {"name": "HSE06 in a supercell, on paths from nudged elastic bands in the learned potential PET-MAD", "program": "The DFT code, with UPET 0.3.1 and ASE 3.30 for the paths", "known_error": "In our tests on 21 barriers of charged defects in insulators, nearly all of them vacancies, HSE06 missed the measured one by 0.16 eV on average and was too low in 17, where r²SCAN missed by 0.13 eV; none of those defects was neutral."}, "notes": ["The barrier is the least energy, above the lowest form of one isolated vacancy, at which the hops that were found join into an endless path. The energy to make the vacancy, its binding to other defects, and zero-point motion are left out.", "The potential's own figures and the size corrections come from structures that the learned potential PET-MAD relaxed and DFT didn't. The potential was trained on r²SCAN.", "Each energy has its own size correction, for the strain between the defect and its periodic copies, which the potential finds in a cell of 320 atoms.", "HSE06 samples the supercell's whole zone with a mesh of 6 k-points.", "For such a defect a potential can be much farther from DFT than for a simple ion in a salt.", "The search follows a limited number of forms and hops, and can miss a lower path.", "Fixed settings of the search for hops, unless a run says otherwise: BFGS relaxes the defect's forms to 0.015 eV/Å or for 150 steps, whichever comes first. Each hop is first relaxed halfway along, in up to 5 of the roomiest ways past the atoms in between. Only hops that may bear on a barrier, and a few more, get a band, by one of those ways. Another way gets one only if its middle lies below that band's top, so a lower way can be missed. A band starts with 5 to 9 images between its ends, and has springs of 1 eV/Å² and the improved tangent. FIRE moves it to 0.3 eV/Å or for 25 steps, and then, with its top image climbing and looser limits for the others, to 0.04 eV/Å or for 80 steps. A band that passes a resting place is split there. A top image that hasn't settled is then moved on its own, by BFGS. A hop is given up if its ends relax to other places, if over 0.12 eV/Å is left on its top image, or if an atom jumps over 2.2 Å between images. In a larger cell BFGS relaxes each form and saddle to 0.01 eV/Å or for 110 steps, with a saddle kept from moving along its unstable mode, or along its band if none is found. It counts as lost there if its fastest atom's distance to one of its 4 nearest neighbours changes by over 0.3 Å. Any band still running 120 minutes into the search is stopped, and so is any relaxation at 180 minutes.", "Fixed settings of the denser bands in PET-MAD: up to 12 hops that still have no saddle, and may decide the easiest path or the barrier that was asked for, get such bands from two starts, and keep the lower. Those have 7 to 35 images between their ends, whatever number the run has set, and springs of 5 eV/Å². FIRE moves them whole for up to 250 steps, and only then do their top images climb, by BFGS. They are given up 220 minutes into the search, and in this potential the search's other two limits on time are 180 minutes longer than usual.", "Fixed settings of DFT's correction of a hop: it takes up to 10 quasi-Newton steps, which start from the potential's force constants and move no atom over 0.2 Å. They end once the next is predicted to change the energy by under 0.02 eV, or 0.06 after the last that is allowed, and that change is added. A saddle whose first forces reach 0.15 eV/Å (rms) is also tested by a step off it, if any step is left. HSE06 takes its own such steps after the semilocal functional's, from that one's geometry and force constants wherever it has settled the cell.", "The values leave out spin–orbit coupling.", "The remaining notes are on the crystal's structure and ground state.", "In an intermetallic compound, boride, carbide or silicide of a transition metal, the gap in r²SCAN can be too wide as well as too narrow."], "caution": "The crystal's structure or ground state is in some doubt; see the notes after the results.", "structure": {"cell": {"a": 5.228, "b": 7.523, "c": 8.189, "beta": 125.07}, "sites": [["Mg", "4e", 0.1939, 0.0487, 0.3057], ["Ir", "4e", 0.2903, 0.1029, 0.6965], ["Ga", "4e", 0.2209, 0.7234, 0.0835], ["Ga", "4e", 0.3731, 0.1359, 0.0324]], "relaxed_in": "r²SCAN", "starting_structure": "a guess, made by putting other elements into another crystal's structure, and relaxing or resizing it with learned potentials"}, "values": {"barrier_eV": 2.12, "path_crosses_the_crystal": "in the (1 0 −2) plane", "hops_calculated_in_DFT": [{"between": "two Mg sites", "length_Å": 4.12, "saddle_above_the_lowest_form_eV": 2.12}], "neighbours_of_the_moving_atom": {"at_the_limiting_saddle": "4 Ga at 2.55 to 2.64 Å and 2 Ir at 2.62 to 3.04 Å", "nearest_other_atom_there": "Ir at 3.11 Å", "nearest_Ga_there_had_they_not_moved": "1.91 to 2.48 Å", "nearest_Ga_when_it_is_on_its_lattice_site": "8 at 2.82 to 3.14 Å"}, "size_correction_in_the_barrier_eV": -0.02, "by_the_learned_potential_alone": {"barrier_eV": 1.8, "energies_along_the_limiting_hop_without_size_correction_eV": [0.0, 0.43, 1.19, 1.69, 1.82, 1.61, 1.06, 0.39, 0.01], "limiting_hop_bows_by_Å": 0.6}}, "ground_state": {"method": "r²SCAN", "program": "dft", "energy_above_hull_meV_per_atom": 0, "magnetic_order": "none"}, "notes_on_the_results": {"notes": ["The supercell has 64 atoms and repeats every 10.5 Å, with the crystal's lattice held. The supercell is neutral, but its vacancy may pass charge to the crystal's bands, and a real one may be charged. The lattice is r²SCAN's, and HSE06's own could give another barrier.", "The path that was followed crosses the crystal along b. With other hops, which only the potential followed here and puts no higher than the limiting one, a path crosses the crystal in the (1 0 −2) plane.", "For comparison, r²SCAN by the DFT code puts the limiting saddle 1.92 eV above the same form of the vacancy, with the same correction for the cell's size, where HSE06 has 2.12.", "The supercell's net moment is 0.0 μB with the vacancy at rest, and 0.2 at the saddle. Each was started from one pattern of spins, and other states of the spins or orbitals, which weren't searched, could shift the barrier.", "On the vacancy as r²SCAN had relaxed it, HSE06 found forces of 0.14 eV/Å (rms), and took 1 step, which moved atoms by up to 0.06 Å. On the saddle as r²SCAN had relaxed it, HSE06 found forces of 0.15 eV/Å (rms), and took 1 step, which moved atoms by up to 0.06 Å.", "Of 10 candidate hops, the potential has a finished band for 7. With no correction for the cell's size, it has the limiting hop's top at 1.82 eV. The lowest hops that this calculation left to the potential are one of 3.03 Å, with its top at 0.62 eV; one of 4.25 Å, at 2.48 eV; one of 5.23 Å along a, at 2.58 eV. Those with no finished band include one of 5.09 Å in the bc plane, whose roughly relaxed middle lies at 3.12 eV.", "HSE06's barrier was sought only for the easiest path. In the semilocal functional, the easiest path takes 1.92 eV, and joining hops into one network in all three directions takes 2.58 eV, by a calculation that rests partly on structures which only the potential relaxed.", "In the supercell the potential has 1.82 eV for the saddle that limits its own easiest path, and on the same structures, with no atom moved, a second potential, PET-OMat, has 1.78 eV.", "The remaining notes are on the crystal's structure and ground state.", "Learned potentials relaxed some other structures of this formula and put them higher, and DFT didn't calculate them, so one may still be lower."]}, "run_times": {"this_property": ["HSE06 single point (16 atoms, 24 k-points): 19 s on 16 vCPUs (AMD EPYC).", "HSE06 single point, 4 runs (63 atoms, 6 k-points, spin-polarised): 3.5 to 5.7 min each on 32 vCPUs (AMD EPYC), summing to 19 min.", "r²SCAN single point (16 atoms, 24 k-points): 7 s on 4 vCPUs (AMD EPYC).", "r²SCAN single point, 4 runs (63 atoms, 4 k-points, spin-polarised): 27 to 37 s each on 16 vCPUs (AMD EPYC), summing to 2.2 min.", "The learned potential PET-MAD, relaxations and nudged elastic bands for a vacancy's hops, then single points of the smaller cell in PET-OMat (63 atoms, at least 7 paths, minima and saddles relaxed again with 319 atoms): 56 min on 16 vCPUs (Intel Xeon).", "The learned potential PET-MAD, finite-difference Hessian to precondition DFT's steps, 2 runs (63 atoms): 65 to 68 s each on 4 vCPUs (AMD EPYC).", "Together these used 26 vCPU-hours."]}}